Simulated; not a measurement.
{"material": "amorphous SnO₂", "defect": "W in place of Sn", "method": "These results are calculated by density functional theory, in the hybrid HSE06 unless a key names another functional. The film is modelled by 6 periodic cells, with no surface, which were chosen from 8 for a low energy and a wide gap. First the learned potential PET-MAD-S 1.6 quenched them from the melt at about 60 K/ps, with springs to keep hot anions from pairing. r²SCAN then aged each by keeping whichever of over 100 local disturbances lowered it, and r²SCAN+rVV10 relaxed it to zero stress. Plain r²SCAN then relaxed its atoms once more. Each site is a random Sn atom of a cell. The film only relaxes about the defect, and isn't melted or annealed with it, so an impurity that was there during growth may be bonded otherwise. Our plane-wave PAW DFT code relaxed each charge at fixed volume and spin, first in r²SCAN (500 eV) from distorted starts and from the neighbouring charges' structures, and then in HSE06 (450 eV) from the best of those, at the k-point (¼, ¼, ¼), with Γ too for the band edges. Spin–orbit coupling and zero-point motion are left out. Charged cells have Kumagai and Oba's correction, and vertical levels that of Gake et al., both in our own code, with the film's dielectric constants from perturbation theory in r²SCAN, at Γ in one to three of its cells.", "known_error": "In our tests, mostly on vacancies, H and main-group guests in oxides and nitrides, a site's thermodynamic level in HSE06 moved by 0.05 eV in VASP at the same structures (root mean square), by 0.2 in a cell four times as large, and by 0.2 with 60% more starts, which moved a mean of six sites by 0.1. Most hardly moved, and a few by 1 eV or more. Those starts moved HSE06's vertical levels by 0.4 eV, and formation energies in both HSE06 and r²SCAN by 0.2, apart from two sites in Si₃N₄. Where we compared them, HSE06's gaps of such cells lay from about 1.5 eV under measured ones (SiO₂ and AlN) to about 1 over (Nb₂O₅), so whether a level near an edge is in a real film's gap isn't settled.", "check_against_measurements": "In HSE06, eleven vertical levels in amorphous oxides were 0.9 eV from measured absorption, photoemission and detrapping energies (root mean square), which misses our bar of 0.6, though an absorption also has the attraction that these leave out. The error in a change was 1.2 eV, against 2.1 for predicting none. HSE06's thermodynamic levels in two silicate glasses failed against redox potentials in melts: under 80% of pairs were in order, and changes were worse than predicting none. A melt compensates each charge and these cells don't, and the errors follow the defect's charge, by about 1 eV for each unit.", "definitions": "A level is the Fermi level at which two relaxed charges are equal in energy, whatever barrier lies between them. A vertical level keeps the atoms of its first charge, and has no attraction between electron and hole. Each method's edges are its own highest filled and lowest empty levels of the same cell with nothing added. They can be tail states, and they and the film's own traps can lie on the miscoordinated atoms that a fast quench leaves. U is the level at which a charge gains an electron less that at which it loses one. It is given only at sites where every carrier is on or beside the defect, and the spin on the W changes in both steps with no bond between anions made or broken, so its mean needn't be the difference of the mean levels. A carrier counts as spread if under about half of it lies in a sphere of 15 atoms' volume. So small a cell can't hold a shallow, hydrogen-like state. A state with no unpaired electron is spin-restricted. Each method has its own state of each charge, which is the lowest that it found, except that one with a spread carrier has to be 0.7 eV lower to count, and one with a carrier trapped elsewhere 0.5 eV. Charges that weren't tried can be lower, as the film itself can trap further carriers. A bond is any contact within 0.45 Å of the covalent radii's sum that no third atom bridges at over 80°. Formation energies have the Fermi level at the method's own valence edge, and exchange atoms with bcc W and grey Sn. They leave out what the glass itself gained, where undoing the defect shows a gain. If the W held all the change, its formal valence would be the charge plus 4. An atom's spin or share is that in its Voronoi cell.", "charges_tried": ["+2", "+1", "0", "−1"], "site": "1 of 6", "place_angstrom": [2.0, 4.42, 6.6], "bonds_of_the_Sn_that_was_there_in_r2scan": "O at 1.94, O at 2.07, O at 2.07, O at 2.09, O at 2.11, O at 2.11 Å", "the_host_cells_atoms_by_number_of_bonds_in_r2scan": {"O": {"2": 5, "3": 62, "4": 3}, "Sn": {"5": 4, "6": 29, "7": 2}}, "structure_before_relaxing_made_from_the_r2scan_host": {"lattice_angstrom": [[10.602, -0.053, 0.239], [-0.054, 11.12, -0.264], [0.242, -0.263, 10.924]], "positions_angstrom": {"O1": [1.65, 2.74, 5.68], "O2": [2.66, 5.49, 4.96], "O3": [7.41, 0.37, 5.89], "O4": [7.92, 1.94, 10.71], "O5": [7.89, 7.02, 9.37], "O6": [4.14, 10.23, 9.63], "O7": [2.91, 3.25, 3.35], "O8": [1.44, 6.96, 2.18], "O9": [3.65, 5.37, 1.95], "O10": [7.03, 9.07, 6.51], "O11": [3.47, 8.07, 3.47], "O12": [10.65, 2.33, 10.8], "O13": [3.92, 4.09, 7.29], "O14": [6.04, 5.16, 8.95], "O15": [4.78, 7.56, 8.81], "O16": [5.11, 10.48, 3.61], "O17": [9.92, 7.52, 5.98], "O18": [1.2, 3.6, 8.35], "O19": [5.1, 0.08, 7.73], "O20": [2.6, 2.43, 0.7], "O21": [1.76, 8.04, 5.67], "O22": [6.8, 9.24, 9.36], "O23": [4.66, 9.25, 1.39], "O24": [6.0, 4.23, 0.2], "O25": [6.29, 0.24, 0.86], "O26": [1.23, 9.69, 3.37], "O27": [10.28, 8.67, 0.26], "O28": [3.11, 0.75, 3.04], "O29": [4.24, 9.07, 6.22], "O30": [2.21, -0.26, 6.39], "O31": [0.73, 4.78, 10.64], "O32": [10.18, 0.69, 7.74], "O33": [8.98, 3.09, 8.54], "O34": [6.59, 1.6, 3.68], "O35": [6.72, 6.08, 1.84], "O36": [3.02, 1.63, 8.25], "O37": [5.17, 6.5, 6.67], "O38": [0.28, 1.32, 3.95], "O39": [4.67, 1.36, 5.63], "O40": [7.97, 6.03, 4.22], "O41": [9.54, 6.23, 1.57], "O42": [0.48, 0.4, 1.63], "O43": [7.64, 8.59, 0.93], "O44": [5.81, 3.66, 4.88], "O45": [5.17, 2.55, 1.91], "O46": [4.93, 7.05, 0.31], "O47": [6.6, 2.84, 7.31], "O48": [5.47, 1.95, 9.53], "O49": [8.61, 4.67, 10.46], "O50": [2.73, 6.84, 10.25], "O51": [7.82, 0.35, 8.64], "O52": [9.52, 8.58, 3.3], "O53": [3.47, 4.07, 9.98], "O54": [8.45, 3.22, 2.33], "O55": [2.49, 6.27, 7.48], "O56": [9.6, 10.63, 10.35], "O57": [7.67, 5.95, 6.82], "O58": [8.22, 11.07, 2.39], "O59": [10.66, 5.15, 7.08], "O60": [10.64, 6.65, 9.26], "O61": [1.75, 9.07, 8.59], "O62": [0.66, 3.79, 2.19], "O63": [6.53, 8.31, 3.24], "O64": [2.26, 9.52, 0.71], "O65": [1.62, 0.42, 9.66], "O66": [8.85, 3.56, 5.44], "O67": [9.93, 10.46, 5.32], "O68": [9.52, 8.97, 8.14], "O69": [0.2, 5.81, 4.02], "O70": [4.99, 6.31, 4.19], "Sn71": [1.95, 5.13, 3.09], "Sn72": [6.92, 5.88, 10.75], "Sn73": [9.34, 5.52, 5.63], "Sn74": [7.15, 1.9, 1.73], "Sn75": [8.64, 10.34, 6.86], "Sn76": [3.64, 7.3, 5.5], "Sn77": [6.51, 9.97, 2.09], "Sn78": [0.96, 10.14, 10.61], "Sn79": [3.13, 9.88, 2.65], "Sn80": [7.07, 3.28, 9.33], "Sn81": [10.19, 4.69, 9.04], "Sn82": [4.15, 3.81, 0.77], "Sn83": [4.93, 7.07, 2.36], "Sn84": [4.71, 2.22, 7.49], "Sn85": [6.59, 7.56, 7.84], "Sn86": [0.79, 0.98, 5.91], "Sn87": [2.92, 10.64, 7.94], "Sn88": [4.02, 8.39, 10.51], "Sn89": [3.98, 5.65, 8.75], "Sn90": [5.54, 10.44, 5.61], "Sn91": [6.33, 5.49, 5.34], "Sn92": [4.56, 2.13, 3.8], "Sn93": [0.55, 7.86, 4.03], "Sn94": [9.67, 4.19, 1.18], "Sn95": [8.71, 8.8, 10.06], "Sn96": [9.99, 10.62, 3.24], "Sn97": [6.08, -0.03, 9.67], "Sn98": [1.54, 1.96, 2.46], "Sn99": [2.0, 2.49, 9.81], "Sn100": [9.46, 1.25, 9.55], "Sn101": [8.16, 7.27, 2.6], "Sn102": [7.34, 2.36, 5.42], "Sn103": [0.69, 6.99, 0.25], "Sn104": [0.64, 7.77, 7.4], "W105": [2.0, 4.42, 6.6]}}, "gap_in_hse06_ev": 2.41, "gap_in_r2scan_ev": 1.31, "levels": [{"charges": "+2/+1", "above_valence_edge_in_hse06_ev": null, "below_conduction_edge_in_hse06_ev": null, "notes_on_hse06": ["Here there is no value, as a carrier is spread over the cell at charge +1."]}, {"charges": "+1/0", "above_valence_edge_in_hse06_ev": null, "below_conduction_edge_in_hse06_ev": null, "notes_on_hse06": ["Here there is no value, as a carrier is spread over the cell at charge +1 and 0."]}, {"charges": "0/−1", "above_valence_edge_in_hse06_ev": null, "below_conduction_edge_in_hse06_ev": null, "notes_on_hse06": ["Here there is no value, as a carrier is spread over the cell at charge 0 and −1."]}], "states_in_hse06": [{"charge": "+2", "unpaired_electrons": 0, "lowest_of_the_charges_tried_at_fermi_levels": "throughout the gap", "formation_energy_in_r2scan_ev": -5.24, "correction_included_in_hse06_ev": 0.49, "bonds_of_the_added_W": "O at 1.79, O at 1.84, O at 1.87, O at 1.98, O at 1.99, O at 2.05 Å", "unpaired_electrons_tried_in_either_method": [0], "starts": {"HSE06": 1, "r²SCAN": 6}, "largest_force_ev_per_angstrom": 0.01, "relaxed_positions_of_atoms_that_moved_over_0.15_angstrom": {"O1": [1.63, 2.76, 5.93], "O2": [2.5, 5.28, 5.07], "O13": [3.76, 3.94, 7.22], "O21": [1.83, 7.84, 5.67], "O55": [2.47, 6.02, 7.6], "O59": [10.79, 4.99, 6.98], "O60": [10.6, 6.62, 9.12], "Sn76": [3.75, 7.44, 5.41], "Sn89": [3.93, 5.71, 8.92]}}, {"charge": "+1", "unpaired_electrons": 1, "carriers": "some spread over the cell", "bonds_of_the_added_W": "O at 1.79, O at 1.84, O at 1.86, O at 1.97, O at 1.99, O at 2.05 Å", "atoms_with_most_spin": [{"atom": "Sn85", "spin": 0.03, "from_the_added_atom_angstrom": 5.7, "bonds": "O at 2.06, O at 2.07, O at 2.07, O at 2.12, O at 2.22, O at 2.28 Å"}], "unpaired_electrons_tried_in_either_method": [1], "starts": {"HSE06": 2, "r²SCAN": 7}, "largest_force_ev_per_angstrom": 0.016, "relaxed_positions_of_atoms_that_moved_over_0.15_angstrom": {"O1": [1.63, 2.76, 5.92], "O2": [2.51, 5.29, 5.07], "O13": [3.77, 3.94, 7.2], "O21": [1.82, 7.85, 5.68], "O55": [2.48, 6.02, 7.61], "O59": [10.79, 4.99, 6.98], "O60": [10.6, 6.62, 9.12], "Sn76": [3.74, 7.44, 5.42], "Sn89": [3.93, 5.72, 8.94]}}, {"charge": "0", "unpaired_electrons": 0, "carriers": "some spread over the cell", "bonds_of_the_added_W": "O at 1.79, O at 1.84, O at 1.86, O at 1.97, O at 1.99, O at 2.06 Å", "other_minima": [{"uncorrected_energy_over_this_in_hse06_ev": 0.17, "unpaired_electrons": 2}, {"uncorrected_energy_over_this_in_hse06_ev": 0.37, "unpaired_electrons": 2}], "unpaired_electrons_tried_in_either_method": [0, 2], "starts": {"HSE06": 4, "r²SCAN": 12}, "largest_force_ev_per_angstrom": 0.005, "relaxed_positions_of_atoms_that_moved_over_0.15_angstrom": {"O1": [1.63, 2.77, 5.93], "O2": [2.51, 5.29, 5.08], "O13": [3.77, 3.94, 7.2], "O21": [1.81, 7.85, 5.69], "O55": [2.48, 6.02, 7.61], "O59": [10.8, 4.99, 6.98], "O70": [4.88, 6.21, 4.17], "Sn76": [3.73, 7.44, 5.43], "Sn89": [3.93, 5.73, 8.94]}}, {"charge": "−1", "unpaired_electrons": 1, "carriers": "some spread over the cell", "bonds_of_the_added_W": "O at 1.79, O at 1.98, O at 1.98, O at 2.00, O at 2.04, O at 2.05 Å", "atoms_with_most_spin": [{"atom": "W105", "spin": 0.72}], "other_minima": [{"uncorrected_energy_over_this_in_hse06_ev": 0.17, "unpaired_electrons": 1}, {"uncorrected_energy_over_this_in_hse06_ev": 0.71, "unpaired_electrons": 3}], "unpaired_electrons_tried_in_either_method": [1, 3], "starts": {"HSE06": 4, "r²SCAN": 12}, "largest_force_ev_per_angstrom": 0.026, "relaxed_positions_of_atoms_that_moved_over_0.15_angstrom": {"O1": [1.65, 2.77, 5.92], "O55": [2.43, 6.09, 7.55], "O59": [10.69, 5.01, 7.02]}}]}